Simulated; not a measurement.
{"formula": "Ba3GeO5", "space_group": "P4/ncc", "property": "electronic permittivity and Born charges", "method": {"name": "HSE06 perturbation theory, with the ions held, on the structure from r²SCAN", "program": "dft", "known_error": "In our tests of HSE06 on 19 crystals without moments, the electronic permittivity was typically 2% from the measured one, and at worst 35% too low."}, "notes": ["Those differ slightly, which adds to the error of any difference between the runs, and can by itself fail a check.", "The indices and the reflectance, at normal incidence, hold well below the gap and above the vibrations, and the polarisability is by Clausius and Mossotti's relation. A single permittivity is a mean over directions, and the single index and the reflectance follow from the mean electronic permittivity. The principal indices are listed lowest first, and the birefringence is their spread.", "Tensors have x along a and y in the plane of a and b, and a Born tensor is that of the atom at its site's listed position, with a row for each direction of the field. An element's sites are numbered in the structure's order.", "The structure's stability wasn't tested in HSE06.", "The remaining notes are on the crystal's structure and ground state.", "The gap in r²SCAN is typically 20 to 30% too narrow, by our tests."], "caution": "Some of these results are doubtful; see the notes after them.", "structure": {"origin_choice": 2, "cell": {"a": 7.339, "c": 11.675}, "sites": [["Ba", "4c", 0.25, 0.25, -0.0009], ["Ba", "8f", 0.066, 0.934, 0.25], ["Ge", "4b", 0.75, 0.25, 0], ["O", "4c", 0.25, 0.25, 0.2752], ["O", "16g", 0.0985, 0.6356, 0.4074]], "relaxed_in": "r²SCAN", "starting_structure": "a calculated one from the Materials Project"}, "values": {"electronic_permittivity": 3.49, "refractive_index": 1.87, "principal_refractive_indices": [1.864, 1.864, 1.879], "birefringence": 0.016, "reflectance_below_the_gap": 0.092, "electronic_polarisability_Å3_per_formula_unit": 17.0, "electronic_permittivity_tensor": [[3.47, 0, 0], [0, 3.47, 0], [0, 0, 3.53]], "born_charges_e": [{"site": "Ba1", "mean": 2.67, "tensor": [[2.56, 0.02, 0], [-0.02, 2.56, 0], [0, 0, 2.89]]}, {"site": "Ba2", "mean": 2.73, "tensor": [[2.8, 0.08, 0.01], [0.08, 2.8, 0.01], [-0.01, -0.01, 2.59]]}, {"site": "Ge", "mean": 3.01, "tensor": [[2.83, -0.03, 0], [0.03, 2.83, 0], [0, 0, 3.37]]}, {"site": "O1", "mean": -2.61, "tensor": [[-2.67, -0.17, 0], [0.17, -2.67, 0], [0, 0, -2.5]]}, {"site": "O2", "mean": -2.13, "tensor": [[-2.16, -0.21, -0.36], [-0.21, -1.99, -0.29], [-0.34, -0.32, -2.24]]}]}, "measured": ["Measured on Ba3GeO5 (tetragonal): refractive index 1.91 (at 589 nm, greatest principal value)."], "ground_state": {"method": "r²SCAN", "program": "dft", "energy_above_hull_meV_per_atom": 0, "magnetic_order": "none"}, "notes_on_the_results": {"notes": ["The field's k-mesh was a little too coarse. So HSE06's response is corrected by two thirds of the change that r²SCAN shows from that mesh to a converged one, since HSE06's electronic permittivity changed by about that share in our tests. Uncorrected, the mean electronic permittivity is 3.46."]}, "run_times": {"this_property": ["HSE06 single point (36 atoms, 4 k-points): 20 s on 16 vCPUs (AMD EPYC).", "HSE06 DFPT permittivity and Born charges with their ground state (36 atoms, 4 k-points): 17 min on 16 vCPUs (AMD EPYC).", "r²SCAN DFPT permittivity and Born charges with their ground state (36 atoms, 4 k-points): 92 s on 16 vCPUs (AMD EPYC).", "r²SCAN DFPT permittivity and Born charges with their ground state (36 atoms, 18 k-points, further k-points of its own for the field's response): 46 s on 16 vCPUs (AMD EPYC).", "Together these used 5.1 vCPU-hours."]}}